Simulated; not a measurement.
{"formula": "Cs2Ca3Br8", "space_group": "C2/m", "property": "orbital make-up of the electronic states", "method": {"name": "r²SCAN+rVV10, with Löwdin's projections of the states", "program": "our DFT code", "known_error": "In our tests on 61 crystals, our DFT code and VASP agreed within 0.05 eV on a centre and 1 point on a share nine times in ten, but another choice of orbitals often changes a share by 10 to 60% of itself, and typically moves a centre by 0.1 eV, or by 0.3 for an early metal's d and 0.7 for a metal's p."}, "notes": ["Our DFT code projects the states on free atoms' orbitals, made orthogonal by Löwdin's method, and our own script averages over energy, so counts and shares are approximate.", "A shell's centre is the mean energy of the middle 80% of its filled states, over all its element's atoms, and its marks are the means around their 10% and 90% points. Its count includes its share of the bonds, so a formally empty shell has one too.", "Energies are from the valence-band top, and states are counted down to −17 eV. A shell may have gaps between its marks, so its centre is a mean and needn't be a level. Weight in a distant band can pull a mark far out, and the centre too.", "The shares of the highest filled and the lowest empty state are means over any states that are degenerate with them. Those within 0.3 eV can differ, since a flatter band nearby can outweigh that state.", "The empty d shell of Ca is projected on for the shares, and not for the counts.", "The empty d shell of Cs isn't projected on, so the other atoms' shares take in part of that weight.", "The d shell of Ca is wide enough to take in part of the neighbours' states, so its weight in the filled states can be too high.", "These states are calculated without spin–orbit coupling, which would split Br 4p and Cs 5p.", "The remaining notes are on the crystal's structure and ground state.", "The gap of a halide in r²SCAN+rVV10 is typically 25 to 35% too narrow, by our tests."], "caution": "Some of these results are doubtful; see the notes after them.", "values": {"filled_shells": {"Cs 5p": {"electrons_per_atom": 6.0, "centre_eV": -6.34, "lower_mark_eV": -6.4, "upper_mark_eV": -6.3}, "Br 4p": {"electrons_per_atom": 5.8, "centre_eV": -0.94, "lower_mark_eV": -1.8, "upper_mark_eV": -0.2}}, "shares_within_0.3_eV_of_the_valence_band_top_percent": {"Br 4p": 97, "Ca 3d": 1, "the rest": 1}, "shares_within_0.3_eV_of_the_conduction_band_bottom_percent": {"Ca 3d": 10, "Br 4p": 2, "the rest": 88}, "shares_of_the_highest_filled_state_percent": {"Br 4p": 99, "the rest": 1}, "shares_of_the_lowest_empty_state_percent": {"Ca 3d": 5, "the rest": 95}}, "structure": {"cell": {"a": 17.168, "b": 8.579, "c": 7.423, "beta": 107.55}, "sites": [["Cs", "4i", 0.2636, 0, 0.8295], ["Ca", "2a", 0, 0, 0], ["Ca", "4h", 0, 0.2588, 0.5], ["Br", "4i", 0.0957, 0, 0.3993], ["Br", "4i", 0.3913, 0, 0.5377], ["Br", "8j", 0.0964, 0.2321, 0.8904]], "relaxed_in": "r²SCAN+rVV10", "starting_structure": "a calculated one from the Alexandria database"}, "ground_state": {"method": "r²SCAN+rVV10", "program": "our DFT code", "energy_above_hull_meV_per_atom": 43, "magnetic_order": "none"}, "notes_on_the_results": {"notes": ["The highest energy at which Cs 5p holds most of the states is −6.26 eV, and the next band begins 4.10 eV above that.", "The rest of the states lies in shells that aren't named, such as most elements' outer s, or in no orbital, as between the atoms. At the conduction-band bottom it is so large that the named shells are a poor description. Most metals' empty p shells aren't projected on, so their neighbours' counts and shares take in part of that weight."]}, "run_times": {"this_property": ["Our DFT code, r²SCAN+rVV10 single point with density of states, 2 runs (13 atoms, 4×4×4 k-mesh, 8×8×8 k-mesh for the density of states): 45 to 76 s each on 16 vCPUs (Intel Xeon).", "Of these, the runs added for the analysis of the shells (methods run: r²SCAN+rVV10) used 12 vCPU-minutes.", "Of these, the runs added for the analysis of the band edges (methods run: r²SCAN+rVV10) used 20 vCPU-minutes.", "A calculation may also rest on runs that weren't added for it."]}}